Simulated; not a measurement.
{"formula": "V6CrFe5", "space_group": "Immm", "property": "plasma frequency and Fermi velocity", "method": {"name": "r²SCAN", "program": "The DFT code and BoltzTraP2 26.3.1", "known_error": "In our tests on 28 metals, its plasma frequencies missed the measured ones by 13% in the median and were mostly too high, most of all in the magnets Fe and FeSn, at 1.7 and 2.6 times the measured."}, "notes": ["BoltzTraP2 interpolated the bands from 4232 irreducible k-points. The sums over the Fermi surface are at 300 K, without spin–orbit coupling. The plasma frequency is Drude's, unscreened. All electrons are taken to have one mean free path λ, which isn't calculated. Correlations that make electrons heavier are left out.", "These are the figures of the magnetic order that is given, and can change much with that order.", "The remaining notes are on the crystal's structure and ground state.", "r²SCAN puts the magnetic metals Cr, Fe and Co too low in energy beside many of their compounds, so one that has been made can seem unstable, most of all where that element is among its competing phases.", "r²SCAN can give a metal moments that are too large, or that the real one lacks, and can choose the wrong order."], "values": {"plasma_frequency_eV": 3.51, "rms_fermi_velocity_1e5_m_per_s": 3.05, "resistivity_times_mean_free_path_1e-16_ohm_m2": 13.2, "lowest_plasma_frequency_eV": 3.25, "highest_plasma_frequency_eV": 3.79, "resistivity_times_mean_free_path_along_best_axis_1e-16_ohm_m2": 11.5, "resistivity_times_mean_free_path_along_worst_axis_1e-16_ohm_m2": 15.3, "spin_polarisation_of_current_percent": 45}, "structure": {"cell": {"a": 4.171, "b": 5.882, "c": 12.512}, "sites": [["V", "4g", 0, 0.2506, 0], ["V", "8l", 0, 0.2499, 0.3329], ["Cr", "2b", 0, 0.5, 0.5], ["Fe", "2c", 0.5, 0.5, 0], ["Fe", "4i", 0, 0, 0.1653], ["Fe", "4j", 0.5, 0, 0.3326]], "relaxed_in": "r²SCAN", "starting_structure": "a calculated one from the Alexandria database"}, "ground_state": {"method": "r²SCAN", "program": "dft", "energy_above_hull_meV_per_atom": 32, "magnetic_order": "ferrimagnetic"}, "notes_on_the_results": {"notes": ["The plasma frequency is 3.79 eV along b, 3.46 along a and 3.25 along c, with a root mean square of 3.51.", "The resistivity times λ is 11.5 × 10⁻¹⁶ Ω m² along b, 13.4 along a and 15.3 along c, with a harmonic mean of 13.2.", "The mean plasma frequency is 2.98 eV for the majority spin and 1.85 eV for the minority spin, which add in squares. In these sums the two spins have 0.46 and 0.19 states per eV and atom, with root-mean-square velocities of 3.09 and 2.95 × 10⁵ m/s. With one relaxation time, the current's spin polarisation is 45%, in favour of the majority spin."]}, "run_times": {"this_property": ["r²SCAN single point with band energies, 22 runs (12 atoms, 560 k-points, spin-polarised): from 22 s (bands at 93 k-points) to 55 s (bands at 320 k-points) on 16 vCPUs (AMD EPYC), summing to 15 min.", "BoltzTraP2, band interpolation and Boltzmann transport, 4 runs (12 atoms, 21 bands): from 6 s (93 irreducible k-points) to 21 s (1,634 irreducible k-points) on 4 vCPUs (Intel Xeon), summing to 43 s.", "BoltzTraP2, band interpolation and Boltzmann transport (12 atoms, 21 bands, 4,232 irreducible k-points): 74 s on 32 vCPUs (AMD EPYC).", "Together these used 4.8 vCPU-hours."]}}